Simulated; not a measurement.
{"material": "amorphous SiO₂/largely crystalline HfO₂ with an oxide layer of 50% B and 50% P", "family": "dipole layers between amorphous silica and largely crystalline hafnia", "design": {"dopant": "P", "codopant": "B", "share": 50}, "added_cations_1e14_per_cm2": {"B": 3.63, "P": 3.63}, "method": "Learned potentials made this structure. NEP89 quenched the two films, and PET-MAD relaxed them, and then, with every mass set to 25 u, melted the middle of the stack at 5000 K, held it at 3200 K for 4.5 ps, cooled it to 1400 K in 9 ps and then to 100 K, and relaxed it. r²SCAN at 500 eV (PAW, Γ point, dipole correction) then relaxed it for up to 12 steps, towards 0.12 eV/Å. Atoms tagged 0 stayed where the potentials put them, and those tagged 2 moved as one body. The undoped stacks' and crystalline oxides' values were calculated beforehand in the DFT code, with the same PAW files. A threshold shift is the vacuum step of a blank, which is the same stack with a layer of HfO₂, less this stack's. In trials with P alone, no chain of bonds joined the silica to the hafnia in 3 of 16 cells. The shift of such a cell is that of two separate faces with the oxide between them, and not of a bonded gate stack.", "check_against_measurements": "This method missed its check: for six elements, differences between mean shifts were 0.32 V off, where 0.25 was allowed and predicting no change gives 0.44. That supports a large change's direction, and not its size. The other quantities are unchecked. No measured shift was compared for B. No measured shift was compared for P.", "limits": "There is no silicon channel, gate metal or fixed charge, and the layer was put at the interface by hand. The potentials have no explicit long-range electrostatics. PET-MAD's energies favour large dipoles more than r²SCAN's do, so it probably exaggerates differences between layers. The slab's free faces can set its gap. The melt's height is fixed by an assumed volume for each oxide, which the added thickness mostly repeats.", "note": "This is one small glass. Its step scatters from glass to glass by 0.6 to 1.2 V, depending on the layer, so only the mean of many is a prediction. A state's shares are as the DFT code divides it among the atoms, and another division would give other shares.", "zero_of_the_shifts": "The blank only adds HfO₂ to HfO₂, which should shift nothing, yet its vacuum step lies 0.26 ± 0.05 V from that of the stack with no layer, for an unknown cause. So the zero of these shifts is unsure by about that much, and those from the blank were mostly more negative than the measured ones.", "threshold_shift_of_all_cells_V": {"mean": -0.343, "standard_error": 0.113, "cells": 126, "mean_from_the_stack_with_no_layer": -0.078}, "r2SCAN": {"vacuum_step_hafnia_less_silica_eV": -1.008, "slab_gap_eV": 3.762, "highest_filled_state_shares": {"O": 0.96, "Si": 0.0, "Hf": 0.04, "B": 0.0, "P": 0.0}, "lowest_empty_state_shares": {"O": 0.47, "Si": 0.0, "Hf": 0.53, "B": 0.0, "P": 0.0}, "threshold_shift_V": -0.667, "largest_force_left_eV_per_angstrom": 0.108, "dopants": {"B": {"effective_coordination_number": 2.94, "oxygen_bond_angstrom": 1.372, "share_of_its_oxygens_on_Si": 0.42, "share_of_its_oxygens_on_Hf": 0.42}, "P": {"effective_coordination_number": 3.98, "oxygen_bond_angstrom": 1.534, "share_of_its_oxygens_on_Si": 0.12, "share_of_its_oxygens_on_Hf": 0.75}}, "Si_O_Si_bridges": 42, "oxygens_on_one_Si": 12, "O_O_bonds": 0}, "structure_from_the_learned_potentials": {"cell_angstrom": [10.5, 10.5, 30.0], "elements": "O O O Si O O O Si Si Si O O O O Si O O O O O O O O O O Si Si O O O Si Si O Si O O Si O O O Si Si Si O Si O O Si O O O O O O O O Si O Si O O Si Si O Si O Si Si O Si O O O Hf O O Hf O O Hf O O O Hf O O Hf Hf Hf O O Hf Hf O O O Hf Hf O O O O O O O Hf O Hf Hf Hf O O O O O O O Hf O O Hf O O Hf O Hf O O O Hf Hf O Hf O O O O O O O O Hf Hf O O O O O B O O B O O P O O O P B O O O P O P O B", "tags": "100111011010110110000010100110101110001000001010011100100010110000110111221221111112122221112211212222122111121212221111221121111111212112222121111111111111111111111111", "positions_angstrom": [[5.676, 9.435, 12.24], [8.244, 7.063, 5.371], [1.873, 1.411, 7.19], [1.814, 3.232, 11.559], [0.737, 6.341, 13.519], [2.758, 6.427, 10.279], [1.326, 9.439, 7.459], [7.81, 6.083, 11.233], [9.806, 2.59, 9.829], [7.905, 9.722, 8.666], [6.652, 2.253, 12.109], [9.821, 8.393, 6.649], [7.221, 7.534, 11.579], [1.224, 4.216, 12.693], [4.308, 3.884, 6.58], [1.004, 1.456, 14.325], [5.345, 3.691, 10.461], [9.495, 9.501, 8.996], [7.973, 9.884, 5.456], [5.726, 4.216, 5.856], [7.394, 2.097, 5.723], [3.8, 10.243, 7.684], [7.945, 0.122, 12.656], [7.485, 3.846, 7.773], [7.564, 5.929, 9.631], [7.238, 3.66, 6.16], [0.405, 1.994, 6.94], [0.592, 2.531, 10.784], [7.055, 4.899, 12.028], [1.698, 5.361, 7.926], [2.21, 0.982, 13.415], [2.68, 9.256, 8.307], [2.763, 3.862, 10.418], [2.013, 9.053, 11.429], [8.692, 1.618, 10.512], [7.784, 0.582, 7.786], [1.443, 4.853, 6.396], [3.001, 4.612, 5.885], [2.673, 2.118, 12.35], [8.394, 4.509, 5.381], [8.338, 4.94, 8.631], [3.43, 1.327, 7.58], [1.965, 6.646, 8.865], [0.536, 7.417, 8.922], [6.134, 8.549, 10.96], [4.382, 4.26, 8.183], [9.278, 4.112, 9.676], [0.031, 8.687, 8.052], [7.431, 8.528, 7.628], [2.326, 9.584, 9.907], [1.862, 10.173, 12.553], [3.502, 0.855, 14.386], [0.649, 3.451, 6.303], [0.347, 5.81, 5.592], [6.872, 9.555, 9.902], [4.195, 2.248, 6.492], [9.213, 5.822, 5.908], [9.158, 5.789, 7.534], [5.951, 3.699, 11.956], [9.852, 1.128, 6.059], [4.856, 3.778, 13.117], [8.118, 1.609, 12.036], [8.248, 0.815, 6.232], [3.086, 7.684, 8.247], [8.273, 8.459, 6.213], [10.147, 2.132, 8.335], [10.367, 7.212, 12.469], [4.062, 3.431, 9.544], [3.798, 1.894, 9.052], [6.693, 9.929, 13.417], [9.367, 6.206, 11.695], [3.232, 8.079, 11.876], [9.196, 1.116, 22.353], [5.272, 9.952, 23.054], [7.277, 8.572, 14.21], [3.998, 2.81, 24.251], [5.471, 6.273, 22.741], [7.549, 8.666, 18.886], [9.512, 8.03, 21.88], [6.279, 4.448, 19.926], [5.016, 6.042, 20.606], [10.073, 5.866, 20.745], [2.697, 4.568, 18.782], [2.892, 7.835, 23.998], [5.112, 8.189, 18.718], [1.104, 4.486, 22.558], [5.365, 2.74, 22.711], [7.826, 1.073, 23.889], [0.434, 6.482, 22.541], [2.501, 6.348, 16.55], [10.346, 10.246, 17.193], [4.764, 0.862, 20.183], [2.652, 4.488, 23.861], [3.453, 9.79, 24.446], [9.008, 3.88, 22.061], [10.365, 4.662, 17.771], [0.033, 2.684, 22.818], [0.684, 9.223, 18.716], [6.071, 8.221, 23.543], [6.92, 6.06, 24.238], [3.858, 4.393, 22.216], [6.386, 4.458, 22.334], [3.204, 1.259, 19.031], [8.786, 9.594, 23.852], [1.197, 8.43, 23.088], [4.373, 2.844, 14.802], [2.167, 6.413, 21.081], [4.441, 10.015, 15.788], [9.466, 4.115, 19.954], [8.047, 7.694, 23.413], [4.883, 6.237, 16.254], [9.194, 2.743, 24.371], [5.172, 2.774, 20.594], [1.521, 2.818, 24.423], [1.622, 6.244, 24.302], [1.176, 0.827, 22.883], [9.014, 0.481, 15.36], [8.656, 7.305, 20.061], [0.704, 3.195, 20.551], [4.879, 9.555, 20.976], [10.283, 9.923, 22.29], [3.925, 7.863, 22.34], [7.898, 5.596, 19.433], [9.752, 2.203, 14.768], [6.209, 0.13, 24.629], [9.077, 5.083, 16.272], [10.083, 7.67, 18.711], [2.447, 8.623, 19.313], [6.009, 0.134, 18.863], [3.871, 7.776, 20.299], [2.35, 4.518, 20.68], [5.775, 3.931, 15.755], [7.958, 4.386, 23.736], [7.218, 5.675, 16.807], [6.489, 1.011, 22.324], [7.244, 7.069, 21.687], [1.847, 2.335, 17.252], [6.719, 2.825, 24.219], [9.35, 6.119, 23.749], [3.875, 1.013, 22.375], [4.077, 6.101, 24.26], [1.85, 4.496, 17.033], [2.751, 1.209, 24.022], [4.293, 1.632, 16.737], [4.936, 7.601, 10.35], [0.242, 4.446, 14.908], [3.76, 8.189, 15.606], [8.667, 6.524, 14.795], [3.642, 6.936, 16.145], [9.091, 2.471, 12.981], [2.69, 10.381, 17.025], [0.756, 4.98, 13.719], [8.565, 3.322, 15.914], [9.589, 8.338, 13.4], [2.946, 1.327, 17.496], [9.198, 8.667, 15.875], [5.899, 0.24, 14.529], [6.112, 9.365, 16.819], [5.81, 5.098, 16.734], [9.528, 10.04, 16.171], [2.954, 3.878, 15.43], [0.033, 10.022, 20.355], [7.78, 3.14, 19.724], [6.225, 9.168, 18.337], [0.665, 8.159, 11.458], [8.656, 8.015, 14.591], [5.412, 4.587, 18.12], [3.676, 7.325, 10.822]]}, "structure_after_r2SCAN": {"cell_angstrom": [10.5, 10.5, 30.0], "elements": "O O O Si O O O Si Si Si O O O O Si O O O O O O O O O O Si Si O O O Si Si O Si O O Si O O O Si Si Si O Si O O Si O O O O O O O O Si O Si O O Si Si O Si O Si Si O Si O O O Hf O O Hf O O Hf O O O Hf O O Hf Hf Hf O O Hf Hf O O O Hf Hf O O O O O O O Hf O Hf Hf Hf O O O O O O O Hf O O Hf O O Hf O Hf O O O Hf Hf O Hf O O O O O O O O Hf Hf O O O O O B O O B O O P O O O P B O O O P O P O B", "tags": "100111011010110110000010100110101110001000001010011100100010110000110111221221111112122221112211212222122111121212221111221121111111212112222121111111111111111111111111", "positions_angstrom": [[5.652, 9.43, 12.223], [8.244, 7.063, 5.371], [1.873, 1.411, 7.19], [1.774, 3.296, 11.494], [0.772, 6.472, 13.431], [2.74, 6.44, 10.285], [1.326, 9.439, 7.459], [7.839, 6.116, 11.213], [9.791, 2.593, 9.822], [7.905, 9.722, 8.666], [6.578, 2.273, 12.02], [9.821, 8.393, 6.649], [7.173, 7.521, 11.601], [1.194, 4.347, 12.56], [4.308, 3.884, 6.58], [0.996, 1.599, 14.204], [5.247, 3.79, 10.495], [9.495, 9.501, 8.996], [7.973, 9.884, 5.456], [5.726, 4.216, 5.856], [7.394, 2.097, 5.723], [3.8, 10.243, 7.684], [7.907, 0.155, 12.577], [7.485, 3.846, 7.773], [7.576, 5.957, 9.613], [7.238, 3.66, 6.16], [0.405, 1.994, 6.94], [0.554, 2.504, 10.805], [7.145, 4.878, 11.98], [1.698, 5.361, 7.926], [2.294, 1.155, 13.406], [2.68, 9.256, 8.307], [2.661, 3.889, 10.288], [2.092, 9.156, 11.449], [8.649, 1.645, 10.477], [7.784, 0.582, 7.786], [1.443, 4.853, 6.396], [3.001, 4.612, 5.885], [2.718, 2.269, 12.303], [8.394, 4.509, 5.381], [8.338, 4.94, 8.631], [3.43, 1.327, 7.58], [1.965, 6.646, 8.865], [0.536, 7.417, 8.922], [6.117, 8.544, 10.951], [4.382, 4.26, 8.183], [9.29, 4.126, 9.672], [0.031, 8.687, 8.052], [7.431, 8.528, 7.628], [2.383, 9.634, 9.903], [2.085, 10.285, 12.582], [3.515, 1.184, 14.48], [0.649, 3.451, 6.303], [0.347, 5.81, 5.592], [6.875, 9.541, 9.9], [4.195, 2.248, 6.492], [9.213, 5.822, 5.908], [9.158, 5.789, 7.534], [5.955, 3.759, 11.94], [9.852, 1.128, 6.059], [4.934, 3.937, 13.152], [8.055, 1.652, 11.991], [8.248, 0.815, 6.232], [3.086, 7.684, 8.247], [8.273, 8.459, 6.213], [10.147, 2.132, 8.335], [10.383, 7.364, 12.42], [4.022, 3.444, 9.532], [3.798, 1.894, 9.052], [6.674, 9.97, 13.368], [9.397, 6.344, 11.636], [3.239, 8.094, 11.873], [9.419, 1.786, 22.4], [5.496, 10.623, 23.101], [7.303, 8.689, 14.239], [4.222, 3.48, 24.298], [5.695, 6.943, 22.788], [7.732, 9.177, 18.878], [9.736, 8.695, 21.926], [6.482, 5.109, 19.988], [5.232, 6.715, 20.622], [10.299, 6.481, 20.799], [2.838, 5.072, 18.854], [3.115, 8.506, 24.044], [5.242, 8.92, 18.716], [1.327, 5.156, 22.605], [5.589, 3.41, 22.758], [8.049, 1.743, 23.936], [0.658, 7.152, 22.588], [2.686, 6.686, 16.573], [10.428, 10.552, 17.054], [5.179, 1.502, 20.229], [2.875, 5.159, 23.907], [3.676, 10.461, 24.493], [9.206, 4.538, 22.113], [10.499, 5.079, 17.722], [0.257, 3.354, 22.865], [0.898, 9.903, 18.739], [6.294, 8.892, 23.59], [7.144, 6.731, 24.285], [4.081, 5.063, 22.262], [6.61, 5.129, 22.381], [3.551, 1.73, 19.119], [9.009, 10.264, 23.898], [1.421, 9.101, 23.135], [4.363, 3.181, 14.882], [2.406, 7.046, 21.148], [4.562, 10.369, 15.856], [9.641, 4.709, 20.038], [8.27, 8.365, 23.459], [5.08, 6.619, 16.279], [9.418, 3.413, 24.418], [5.384, 3.445, 20.657], [1.744, 3.489, 24.47], [1.846, 6.915, 24.349], [1.399, 1.497, 22.93], [8.998, 0.594, 15.233], [8.905, 7.92, 20.117], [0.889, 3.808, 20.649], [5.184, 10.207, 21.02], [10.506, 10.593, 22.336], [4.149, 8.533, 22.386], [8.121, 6.212, 19.484], [9.748, 2.33, 14.706], [6.433, 0.8, 24.676], [9.189, 5.213, 16.196], [10.353, 8.325, 18.835], [2.595, 9.208, 19.44], [6.359, 0.753, 18.86], [4.086, 8.446, 20.356], [2.547, 5.155, 20.765], [5.79, 4.248, 15.832], [8.181, 5.057, 23.783], [7.386, 5.884, 16.814], [6.712, 1.682, 22.371], [7.474, 7.707, 21.741], [2.05, 2.75, 17.427], [6.943, 3.496, 24.266], [9.574, 6.789, 23.795], [4.099, 1.684, 22.422], [4.3, 6.771, 24.307], [1.982, 4.892, 17.145], [2.974, 1.88, 24.069], [4.432, 1.981, 16.757], [4.919, 7.609, 10.327], [0.173, 4.558, 14.737], [3.914, 8.555, 15.69], [8.726, 6.671, 14.756], [3.822, 7.284, 16.192], [8.98, 2.544, 12.954], [2.779, 10.795, 17.212], [0.731, 5.103, 13.592], [8.693, 3.414, 16.011], [9.597, 8.484, 13.351], [3.144, 1.73, 17.629], [9.303, 8.823, 15.837], [5.868, 0.35, 14.411], [6.332, 9.943, 16.817], [5.935, 5.429, 16.782], [9.588, 10.224, 16.085], [2.94, 4.231, 15.438], [0.232, 10.719, 20.384], [7.955, 3.748, 19.814], [6.453, 9.778, 18.338], [0.689, 8.351, 11.455], [8.709, 8.164, 14.578], [5.538, 5.032, 18.201], [3.664, 7.338, 10.817]]}, "run_times": ["melt and quench of 2 cells with the learned potential PET-MAD, 64 runs (168 atoms): 2,124 to 6,098 s each on 4 vCPUs (AMD EPYC, Intel Xeon).", "r²SCAN relaxation, 128 runs (168 atoms): 118 to 1,279 s each on 16 vCPUs (AMD EPYC, Intel Xeon).", "HSE06 single point, 4 runs (168 atoms): 417 to 1,063 s each on 16 vCPUs (AMD EPYC, Intel Xeon)."]}